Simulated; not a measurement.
{"formula": "Bi2WO6", "space_group": "Cmc2_1", "property": "band gap", "method": {"name": "HSE06, without phonons or spin–orbit coupling, but for the values that name the coupling", "program": "dft", "known_error": "In our tests on 25 oxides of early transition metals to which it gave 2 to 4 eV, HSE06 missed the measured gap, mostly an edge of absorption, by 0.4 eV on average, and was usually too wide."}, "notes": ["HSE06's band edges were sought on its k-mesh, at points where the ground state's bands lie at or near their edges, and where its own levels pointed to a narrower gap. So a place that symmetry doesn't fix is usually taken from those bands, and is only rough.", "The change that spin–orbit coupling makes to the gap is from HSE06 made self-consistent with it.", "Coordinates of k are in the reciprocal axes of the conventional cell."], "caution": "The crystal's structure or ground state is in some doubt; see the notes after the results.", "structure": {"cell": {"a": 16.478, "b": 5.446, "c": 5.477}, "sites": [["Bi", "8b", 0.1728, 0.2444, 0], ["W", "4a", 0, 0.2563, 0.4631], ["O", "4a", 0, 0.0557, 0.7209], ["O", "4a", 0, 0.454, 0.1211], ["O", "8b", 0.111, 0.2389, 0.3927], ["O", "8b", 0.2499, 0.4963, 0.2085]], "relaxed_in": "r²SCAN", "starting_structure": "a calculated one from the Open Quantum Materials Database"}, "values": {"band_gap_eV": 3.59, "gap_type": "indirect", "valence_top_at": "near k = (0.5, 0.5, 0.42)", "conduction_bottom_at": "near k = (0.11, 0.11, 0)", "least_direct_gap_eV": 3.71, "least_direct_gap_at": "near k = (0.11, 0.11, 0)", "band_gap_with_spin_orbit_eV": 3.47, "least_direct_gap_with_spin_orbit_eV": 3.6}, "ground_state": {"method": "r²SCAN", "program": "dft", "energy_above_hull_meV_per_atom": 6, "band_gap_eV": 2.77, "band_gap_with_spin_orbit_eV": 2.64, "magnetic_order": "none"}, "notes_on_the_results": {"notes": ["The remaining notes are on the crystal's structure and ground state.", "The crystal's relaxation began in space group P2_1 with 18 atoms in the primitive cell, and ended within 0.03 Å of the higher symmetry of space group Cmc2_1.", "The crystal lies 6 meV per atom above another structure of this formula, a measured one (COD 2108252) in space group Pca2_1."]}, "run_times": {"this_property": ["HSE06 single point with band energies, 2 runs (18 atoms): 33 s (18 k-points, bands at 3 k-points) and 65 s (36 k-points, bands at 9 k-points) on 16 vCPUs (AMD EPYC).", "HSE06+SOC single point with band energies (18 atoms, 18 k-points, bands at 3 k-points): 4.9 min on 16 vCPUs (AMD EPYC).", "Together these used 1.7 vCPU-hours."]}}